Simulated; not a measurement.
{"formula": "Co5Ga3Sn2", "space_group": "Cmcm", "property": "Bader charges", "method": {"name": "r²SCAN, with Bader's analysis of the density", "program": "our DFT code", "known_error": "In our tests on over 100 crystals, our DFT code's and VASP's mean charges of an element differed by 0.01 e in the median, and by about 0.3 e at most, in perchlorates, where our DFT code's match a calculation with all the electrons."}, "notes": ["Sites are numbered by element in the order of the structure's list, and are given only where an element's atoms differ by 0.05 e or more.", "A Bader charge is not an oxidation state: in a salt it's usually smaller, and in an alloy it also counts how the atoms share the space.", "Our own script averages the atoms' charges, and gives any maximum of the density on a bond between two like atoms of a non-metal or metalloid to those atoms.", "Electrons between the atoms, as in an electride, count as an atom's unless the density has a maximum there.", "The values leave out spin–orbit coupling.", "The remaining notes are on the crystal's structure and ground state.", "r²SCAN puts the magnetic metals Cr, Fe and Co too low in energy beside many of their compounds, so one that has been made can seem unstable, most of all where that element is among its competing phases. r²SCAN puts grey tin, the reference for Sn, about 0.1 eV per atom too far below white tin, the metal (against the real difference in Mehl et al., arXiv:2010.07168). So a metal's formation energy can be about 0.1 eV too high for each Sn atom, as our fit to measured intermetallics also finds, with a wide scatter. That changes its energy above the hull only where elemental Sn is a competing phase.", "A non-collinear magnetic order, of which none was calculated, may be lower.", "r²SCAN can give a metal moments that are too large, or that the real one lacks, and can choose the wrong order."], "structure": {"cell": {"a": 4.165, "b": 12.019, "c": 11.394}, "sites": [["Co", "4c", 0, 0.3366, 0.25], ["Co", "8f", 0, 0.1614, 0.1257], ["Co", "8f", 0, 0.4893, 0.6217], ["Ga", "4a", 0, 0, 0], ["Ga", "8f", 0, 0.3306, 0.016], ["Sn", "4c", 0, 0.6997, 0.25], ["Sn", "4c", 0, 0.9707, 0.25]], "relaxed_in": "r²SCAN", "starting_structure": "a guess, made by putting other elements into another crystal's structure, and relaxing or resizing it with learned potentials"}, "values": {"mean_charges_e": {"Co": -0.26, "Ga": 0.24, "Sn": 0.29}, "charges_of_unlike_sites_e": {"Co1": -0.04, "Co2": -0.35, "Co3": -0.29}, "mean_basin_volumes_Å3": {"Co": 12.8, "Ga": 14.3, "Sn": 17.9}}, "ground_state": {"method": "r²SCAN", "program": "our DFT code", "energy_above_hull_meV_per_atom": 97, "magnetic_order": "antiferromagnetic"}, "notes_on_the_results": {"notes": ["The remaining notes are on the crystal's structure and ground state.", "Against the structure on which the magnetic orders were first compared, the lowest one's relaxation shifts atoms by up to 0.10 Å."]}, "run_times": {"this_property": ["Our DFT code, r²SCAN single point with Bader charges (40 atoms, 162 k-points, spin-polarised): 3.8 min on 16 vCPUs (AMD EPYC)."]}}